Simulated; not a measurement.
{"formula": "Bi", "space_group": "C2/m", "property": "dilute substitutional solute", "of": {"solute": "Ga"}, "method": {"name": "r²SCAN+rVV10 supercell, relaxed in a fixed cell and corrected for its strain", "program": "dft", "known_error": "In pure non-magnetic metals, plain r²SCAN missed 22 measured heats of solution by 0.13 eV on average and up to 0.5, 32 changes of volume by 0.6 Å³ and up to 3.8, with transition metals' the worst, and 18 bindings with a vacancy by 0.07 eV and up to 0.2, and all three heats at saturation were 0.3 to 0.7 eV too high."}, "notes": ["One atom of Ga took the place of one of Bi in a supercell of 48 atoms that repeats every 12.6 Å, and the atoms were relaxed in the fixed cell.", "The values leave out spin–orbit coupling."], "caution": "The crystal's structure or ground state is in some doubt; see the notes after the results.", "structure": {"cell": {"a": 6.79, "b": 6.233, "c": 3.318, "beta": 109.23}, "sites": [["Bi", "4i", 0.2411, 0, 0.1223]], "relaxed_in": "r²SCAN+rVV10", "starting_structure": "a calculated one from the Materials Project"}, "values": {"replaces": "Bi", "heat_of_solution_from_its_element_eV": 0.46, "the_same_with_the_replaced_atom_put_in_its_reference_form_eV": 0.4, "heat_of_solution_at_saturation_eV": null, "change_of_volume_Å3_per_solute_atom": -8.6}, "ground_state": {"method": "r²SCAN+rVV10", "program": "dft", "energy_above_hull_meV_per_atom": 66, "magnetic_order": "none"}, "notes_on_the_results": {"notes": ["Its heat of solution is 0.46 eV, counted from α-Ga (space group Cmce). None of the compounds of Ga that were calculated would form first, so the heat at saturation is the same. The higher the heat at saturation, the less dissolves. The host lies 66 meV per atom above the reference form of its element. The replaced atom is counted as joining the host itself, but the solute's chemical potential at saturation is the one beside that form, so where a compound sets it, that heat is lower than it would be beside the host. The heat at saturation isn't settled for this form of the host, and is only for information.", "Relaxing moves the nearest atoms: 6 Bi by 0.07 to 0.33 Å inwards. The Ga ends 0.20 Å off the site, and as nearest neighbours has 6 Bi at 2.91 to 3.45 Å. By the cell's stress and the host's bulk modulus, each atom of Ga would shrink the crystal by 8.6 Å³, or 26% of a mean atom's volume. One Bi lies 7.6 Å away, about as far as the supercell reaches, yet its bond to one Bi, which is 6.5 Å from the defect, goes from 3.58 to 3.69 Å. So the distortion may be that of the defect and its copies together, and a lone one's may differ. The solute is set against the supercell relaxed without it, which lies 0.05 eV above the undistorted crystal. This state has no moments, and no run started with one on the solute.", "No site between the atoms was calculated. The cell was relaxed again after the Ga had been pushed 0.3 Å off its place, so that no symmetry could hold it. That gained no more than 0.02 eV. A lower form may still have been missed. Zero-point motion and the entropy of vibrations are left out.", "The remaining notes are on the crystal's structure and ground state.", "Started from a learned potential's guess instead, DFT relaxes the crystal into another form, with space group Pm-3m and 33.80 Å³ per atom, which is 13 meV per atom lower.", "Another structure of this formula, a measured one (COD 9009658) in space group R-3m, lies 66 meV per atom below the crystal."]}, "run_times": {"this_property": ["Choice of a supercell: 3 s on 16 vCPUs (Intel Xeon).", "r²SCAN+rVV10 single point (2 atoms, 2,160 k-points): 16 s on 16 vCPUs (AMD EPYC).", "r²SCAN+rVV10 single point, 4 runs: from 13 s (2 atoms, 2,160 k-points) to 6.5 min (48 atoms, 90 k-points) on 16 vCPUs (Intel Xeon), summing to 12 min.", "r²SCAN+rVV10 relaxation in a fixed cell, 3 runs (48 atoms, 12 k-points): from 67 s (8 steps) to 3.4 min (9 steps) on 16 vCPUs (Intel Xeon), summing to 7.0 min.", "Together these used 5.1 vCPU-hours.", "Its runs, timed or not, include those on the perfect crystal, but not any shared ones behind its elements' energies and its competing phases."]}}